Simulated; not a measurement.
{"formula": "Sr2CaAu4Zn3", "space_group": "P-4m2", "property": "orbital make-up of the electronic states", "method": {"name": "r²SCAN, with Löwdin's projections of the states", "program": "our DFT code", "known_error": "In our tests on 61 crystals, our DFT code and VASP agreed within 0.05 eV on a centre and 1 point on a share nine times in ten, but another choice of orbitals often changes a share by 10 to 60% of itself, and typically moves a centre by 0.1 eV, or by 0.3 for an early metal's d and 0.7 for a metal's p."}, "notes": ["Our DFT code projects the states on free atoms' orbitals, made orthogonal by Löwdin's method, and our own script averages over energy, so counts and shares are approximate.", "A shell's centre is the mean energy of the middle 80% of its filled states, over all its element's atoms, and its marks are the means around their 10% and 90% points. Its count includes its share of the bonds, so a formally empty shell has one too.", "In our tests against measurement (in arXiv:1505.05245 and arXiv:2007.11150), r²SCAN put the d states of Zn and Cd 1.6 to 3.2 eV too high.", "Energies are from the Fermi level, and states are counted down to −12 eV, or −17 for Zn 3d. A shell may have gaps between its marks, so its centre is a mean and needn't be a level. Weight in a distant band can pull a mark far out, and the centre too.", "Densities of states are of both spins, and are converged to about 5%, except beside narrow peaks and in dips. Those at the Fermi level are averaged over about 0.1 eV, so beside a steep edge they take in its tail.", "The empty d shells of Sr and Ca are projected on for the shares, and not for the counts.", "The d shells of Sr and Ca are wide enough to take in part of the neighbours' states, so their weight at the Fermi level can be too high.", "These states are calculated without spin–orbit coupling, which would split Au 5d."], "caution": "Some of these results are doubtful; see the notes after them.", "values": {"filled_shells": {"Au 5d": {"electrons_per_atom": 9.8, "centre_eV": -4.78, "lower_mark_eV": -6.0, "upper_mark_eV": -4.0}, "Zn 3d": {"electrons_per_atom": 10.0, "centre_eV": -7.48, "lower_mark_eV": -7.7, "upper_mark_eV": -6.8}}, "states_at_the_fermi_level_per_eV_per_atom": 0.47, "mean_states_per_eV_per_atom_in_ranges_from_the_fermi_level": {"−1.5 to 0 eV": 0.32, "−0.3 to 0 eV": 0.43, "0 to 0.3 eV": 0.47, "0 to 1.5 eV": 0.53}, "shares_at_the_fermi_level_percent": {"Sr 4d": 25, "Ca 3d": 12, "Au 5d": 4, "the rest": 58}, "states_at_the_fermi_level_per_eV_per_atom_of_its_element": {"Sr 4d": 0.59, "Ca 3d": 0.59, "Au 5d": 0.05, "Zn 3d": 0.006}}, "structure": {"cell": {"a": 4.483, "c": 11.517}, "sites": [["Sr", "2g", 0, 0.5, 0.2773], ["Ca", "1a", 0, 0, 0], ["Au", "1c", 0.5, 0.5, 0.5], ["Au", "1d", 0, 0, 0.5], ["Au", "2g", 0, 0.5, 0.84], ["Zn", "1b", 0.5, 0.5, 0], ["Zn", "2g", 0, 0.5, 0.6171]], "relaxed_in": "r²SCAN", "starting_structure": "a calculated one from the Alexandria database"}, "ground_state": {"method": "r²SCAN", "program": "our DFT code", "energy_above_hull_meV_per_atom": 71, "magnetic_order": "none"}, "notes_on_the_results": {"notes": ["Within 1.5 eV of the Fermi level the density of states, per eV and atom and averaged over about 0.1 eV, is highest (0.64) at +0.90 eV. Within 1.5 eV of the Fermi level it is lowest (0.14) at −1.30 eV.", "The rest of the states lies in shells that aren't named, such as most elements' outer s, or in no orbital, as between the atoms. At the Fermi level it is so large that the named shells are a poor description. Most metals' empty p shells aren't projected on, so their neighbours' counts and shares take in part of that weight."]}, "run_times": {"this_property": ["Our DFT code, r²SCAN single point with density of states, 2 runs (10 atoms, 192 k-points, 1,350-point k-mesh for the density of states): 29 to 36 s each on 16 vCPUs (AMD EPYC).", "Of these, the runs added for the analysis of the shells (methods run: r²SCAN) used 9.6 vCPU-minutes.", "Of these, the runs added for the analysis of the Fermi level (methods run: r²SCAN) used 7.7 vCPU-minutes.", "A calculation may also rest on runs that weren't added for it."]}}